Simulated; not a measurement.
{"formula": "MgMnV2O6", "space_group": "C2/c", "property": "magnetocrystalline anisotropy and orbital moments", "method": {"name": "r²SCAN with spin–orbit coupling, in the projected form, by second variation", "program": "dft", "known_error": "Our tests hardly cover such a crystal, and so don't give its error. r²SCAN has no unique form for spins that can tilt. On 60 random magnets with small cells, in the DFT code but with older PAW data and coarser k-meshes, the spin–orbit part in its multicollinear form, which we trust less, differed from the projected form's by a median of 21%, and had the other sign for 6. In the projected form, second variation came within 10% of self-consistent runs for 56 of the 58 of those that had both."}, "notes": ["The anisotropy is for 0 K, and includes the dipolar energy. We haven't tested the orbital moments against measurements.", "The remaining notes are on the crystal's structure and ground state.", "In our tests on oxides, the gap in r²SCAN with a U missed measured ones by 0.5 eV on average, and was about as often too wide as too narrow.", "r²SCAN+U can choose the wrong magnetic order, or give one to a crystal that really has none."], "caution": "Some of these results are doubtful; see the notes after them.", "structure": {"cell": {"a": 9.797, "b": 8.998, "c": 5.291, "beta": 98.84}, "sites": [["Mg", "4e", 0, 0.2215, 0.25], ["Mn", "4e", 0, 0.591, 0.25], ["V", "8f", 0.1986, 0.0979, 0.7926], ["O", "8f", 0.1125, 0.2373, 0.6097], ["O", "8f", 0.1174, 0.4055, 0.1317], ["O", "8f", 0.1396, 0.0724, 0.1106]], "relaxed_in": "r²SCAN+U (U = 1.7 eV on Mn and 1 eV on V)", "starting_structure": "a calculated one from the Alexandria database"}, "values": {"anisotropy_constant_MJ_per_m3": 0.079, "anisotropy_energy_meV_per_magnetic_atom": 0.019, "easy_axis": "[−0.13 0 1]", "hard_axis": "[1 0 0.72]", "direction_is_clear_of_the_known_error": false, "spin_magnetisation_T": 0.71, "orbital_moments_μB": {"spins along [−0.13 0 1]": {"V": -0.013}, "spins along b": {"V": -0.014}}}, "ground_state": {"method": "r²SCAN+U", "program": "dft", "energy_above_hull_meV_per_atom": 67, "magnetic_order": "ferromagnetic"}, "notes_on_the_results": {"notes": ["These values may be far off, even in sign, since it is an insulator whose V has 1 of one spin's d orbitals, and none of the other's, over 80% full.", "Spin–orbit coupling is added to the collinear state by second variation. In r²SCAN the spin moments within atomic spheres are Mn 4.04, V 0.84 μB. This calculation leaves out the U, so its moments and gap differ from the ground state's. The magnetic atoms are taken to be those of Mn and V. Without spin–orbit coupling, and on a rough k-mesh, the gap is about 0.5 eV.", "The easiest direction comes out as [−0.13 0 1]. Spins along b cost 0.0190 meV per magnetic atom more, and along [1 0 0.72], the hardest, 0.0369. The barrier between the first two is K = 0.079 MJ/m³. K is less than semilocal functionals usually miss by in an insulator, so which direction is easier isn't settled.", "In meV per magnetic atom, the energy along b less that along [−0.13 0 1] is made of +0.0069 from spin–orbit coupling in second variation and +0.0122 from the dipolar fields between the atoms (without a sample's shape). Half the change in each element's spin–orbit energy is Mg +0.0000, Mn +0.0073, V −0.0005, O −0.0002. That splits what two elements cause together equally between them, and would add up to the first part if second order were exact.", "Orbital moments are means over a site's atoms, projected on orthogonalised (Löwdin) atomic orbitals, in second variation, and positive where parallel to the atom's spin.", "The anisotropy field 2|K|/M would be 0.282 T and the hardness 0.45, but no field, magnetic hardness or energy product is given as a value, since K's sign isn't settled.", "The dipolar part is summed over the spin density of the run without spin–orbit coupling. It leaves out each atom's field on itself, taking an atom to be all the points that lie nearest to it. With touching spheres as the atoms, it would be +0.0134 meV per magnetic atom, in place of +0.0122.", "In its projected form, r²SCAN sees the spin density only along the direction that is being tested, so a tilt of the spins away from that direction has no exchange field.", "The finest k-mesh has 600 points, with a smearing of 0.05 eV. The directions are compared by their free energies at that smearing. The PAW data and the cutoff, of 594 eV, are the defaults of the DFT code.", "The remaining notes are on the crystal's structure and ground state.", "Another structure of this formula, one from the Materials Project in space group Cm, lies 12 meV per atom below the crystal."]}, "run_times": {"this_property": ["r²SCAN single point (20 atoms, 75 k-points, spin-polarised): 65 s on 4 vCPUs (Intel Xeon).", "NumPy and SciPy, dipolar sum over the spin density: 23 s on 4 vCPUs (Intel Xeon).", "r²SCAN single point with force-theorem magnetic anisotropy, continued from the converged state (20 atoms, 75 k-points, 600-point k-mesh for the non-self-consistent bands, spin-polarised): 9.9 min on 4 vCPUs (Intel Xeon).", "Together these used 45 vCPU-minutes."]}}